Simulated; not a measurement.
{"formula": "ScMgTi", "space_group": "P4/nmm", "property": "magnetocrystalline anisotropy and orbital moments", "method": {"name": "r²SCAN with spin–orbit coupling, in the projected form, by second variation, summed by tetrahedra", "program": "dft", "known_error": "On 20 ferromagnetic metals in our tests, given their measured structures and orders, it had the measured easy direction for 16 and the anisotropy constant within a factor of two for 10, but another order can reverse its sign. r²SCAN has no unique form for spins that can tilt. On 60 random magnets with small cells, in the DFT code but with smearing, older PAW data and coarser k-meshes, the spin–orbit part in its multicollinear form, which we trust less, differed from the projected form's by a median of 21%, and had the other sign for 6. In the projected form, second variation came within 10% of self-consistent runs for 56 of the 58 of those that had both."}, "notes": ["In the calculated order, spins are opposed in half of the Ti–Ti pairs at 2.91 Å and in all at 3.16 Å. The real crystal's pattern can be another.", "The anisotropy is for 0 K, and includes the dipolar energy. We haven't tested the orbital moments against measurements.", "The remaining notes are on the crystal's structure and ground state.", "r²SCAN can give a metal moments that are too large, or that the real one lacks, and can choose the wrong order."], "caution": "The crystal's structure or ground state is in some doubt; see the notes after the results.", "values": {"anisotropy_constant_MJ_per_m3": 0.011, "anisotropy_energy_meV_per_magnetic_atom": 0.0042, "easy_axis": "c", "hard_axis": "[1 −1 0]", "direction_is_clear_of_the_k_point_error": true, "orbital_moments_μB": {"spins along c": {"Ti": -0.012}, "spins along [110]": {"Ti": -0.013}}}, "structure": {"origin_choice": 2, "cell": {"a": 3.158, "c": 12.915}, "sites": [["Sc", "2c", 0.25, 0.25, 0.2324], ["Mg", "2c", 0.25, 0.25, 0.5847], ["Ti", "2c", 0.25, 0.25, 0.9275]], "relaxed_in": "r²SCAN", "starting_structure": "a calculated one from the Alexandria database"}, "ground_state": {"method": "r²SCAN", "program": "dft", "energy_above_hull_meV_per_atom": 54, "magnetic_order": "antiferromagnetic"}, "notes_on_the_results": {"notes": ["Spin–orbit coupling is added to the collinear state by second variation. In r²SCAN the spin moments within atomic spheres are Ti ±0.94 μB.", "The easiest direction is c. Spins along [110] cost 0.0042 meV per magnetic atom more, and along [1 −1 0], the hardest, 0.0128. The barrier between the first two is K = 0.0105 MJ/m³, to within about 0.0004 from the k-points and how they are summed. The order has less symmetry than the crystal, and these directions are for one of its domains.", "In meV per magnetic atom, the energy along [110] less that along c is made of +0.0033 from spin–orbit coupling in second variation with smearing, −0.0002 from removing the smearing and +0.0011 from the dipolar fields between the atoms (without a sample's shape). Half the change in each element's spin–orbit energy is Sc +0.0003, Mg +0.0000, Ti +0.0030. That splits what two elements cause together equally between them, and would add up to the first part if second order were exact.", "Orbital moments are means over a site's atoms, projected on orthogonalised (Löwdin) atomic orbitals, in second variation, and positive where parallel to the atom's spin.", "The dipolar part is summed over the spin density of the run without spin–orbit coupling. It leaves out each atom's field on itself, taking an atom to be all the points that lie nearest to it. With touching spheres as the atoms, it would be +0.0017 meV per magnetic atom, in place of +0.0011.", "In its projected form, r²SCAN sees the spin density only along the direction that is being tested, so a tilt of the spins away from that direction has no exchange field.", "The finest k-mesh has 1,152 points. The directions' energies are summed on it by tetrahedra, which have no smearing but converge more slowly with the k-mesh. The density, the spin and orbital moments and the elements' shares have a Gaussian smearing of 0.1 eV. The PAW data and the cutoff, of 396 eV, are the defaults of the DFT code.", "The remaining notes are on the crystal's structure and ground state.", "In its magnetic order, a distortion strains the crystal by up to 0.8%, which is averaged out in the structure that is given."]}, "run_times": {"this_property": ["r²SCAN single point (12 atoms, 144 k-points, spin-polarised): 47 s on 4 vCPUs (Intel Xeon).", "NumPy and SciPy, dipolar sum over the spin density: 11 s on 4 vCPUs (Intel Xeon).", "r²SCAN single point with force-theorem magnetic anisotropy, continued from the converged state (12 atoms, 144 k-points, 1,152-point k-mesh for the non-self-consistent bands, spin-polarised): 8.4 min on 4 vCPUs (Intel Xeon).", "Together these used 38 vCPU-minutes."]}}